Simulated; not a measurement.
{"formula": "TlReCl6", "space_group": "C2/c", "property": "band gap", "method": {"name": "HSE06, without phonons or spin–orbit coupling", "program": "dft", "known_error": "In our one test on a magnet of a 4d or 5d metal HSE06's gap was about 2 eV wider than the measured one, and in 44 magnetic insulators of 3d metals it missed by 0.7 eV on average."}, "notes": ["The least direct gap is taken within one spin.", "Spin–orbit coupling, which is left out, may narrow or close this gap.", "In our tests on 202 insulators with thallium, it took 0.15 eV off the gap in the median, and up to 1.0.", "HSE06's band edges were sought on its k-mesh, at points where the ground state's bands lie at or near their edges, and where its own levels pointed to a narrower gap. So a place that symmetry doesn't fix is usually taken from those bands, and is only rough.", "HSE06 with spin–orbit coupling isn't set up here for magnets.", "Coordinates of k are in the reciprocal axes of the conventional cell.", "The remaining notes are on the crystal's structure and ground state.", "Without a U, r²SCAN+rVV10 can turn an insulating oxide or halide with moments into a metal.", "The magnetic orders were compared without spin–orbit coupling, which is strong on Re, and can change which is lowest.", "r²SCAN+rVV10 can give a metal moments that are too large, or that the real one lacks, and can choose the wrong order."], "caution": "The crystal's structure or ground state is in some doubt; see the notes after the results.", "values": {"band_gap_eV": 0.41, "gap_type": "indirect", "valence_top_at": "near k = (0.79, 0, −0.42)", "conduction_bottom_at": "Γ", "least_direct_gap_eV": 0.62, "least_direct_gap_at": "near k = (0.01, 0.19, 0.04)", "band_gap_with_spin_orbit_eV": null}, "structure": {"cell": {"a": 9.835, "b": 8.009, "c": 10.695, "beta": 86.64}, "sites": [["Tl", "4e", 0, 0.0158, 0.25], ["Re", "4c", 0.25, 0.25, 0], ["Cl", "8f", 0.0368, 0.3297, 0.0802], ["Cl", "8f", 0.1847, 0.2932, 0.7959], ["Cl", "8f", 0.18, 0.0262, 0.4949]], "relaxed_in": "r²SCAN+rVV10", "starting_structure": "a calculated one from the Alexandria database"}, "ground_state": {"method": "r²SCAN+rVV10", "program": "dft", "energy_above_hull_meV_per_atom": 8, "band_gap_eV": 0.0, "band_gap_with_spin_orbit_eV": 0.0, "magnetic_order": "ferromagnetic"}, "notes_on_the_results": {"notes": ["Both edges belong to the majority spin.", "The remaining notes are on the crystal's structure and ground state.", "The crystal's relaxation moved far from the starting structure."]}, "run_times": {"this_property": ["HSE06 single point with band energies, 5 runs (16 atoms, 48 k-points, spin-polarised): from 1.7 min to 2.3 min (both of those: bands at 10 k-points) on 32 vCPUs (Intel Xeon), summing to 10 min.", "PBEsol+U single point, 6 runs (16 atoms, 9 k-points, spin-polarised): 7 to 14 s each on 4 vCPUs (Intel Xeon), summing to 64 s.", "PBEsol+U search for the lowest filling of the orbitals (16 atoms, 9 k-points, spin-polarised, light settings): 2.4 min on 4 vCPUs (Intel Xeon).", "Together these used 5.6 vCPU-hours."]}}